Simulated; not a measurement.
{"formula": "Tl2ScPuSe4", "space_group": "P2/m", "property": "electric field gradients and quadrupole couplings", "method": {"name": "r²SCAN+rVV10", "program": "dft", "known_error": "In our tests on 74 crystals, none a known magnet or with a U, 83 quadrupole couplings lay typically 10% from the measured ones, but small ones can be far off, and in four salts with nearly degenerate d orbitals Fe's Mössbauer splittings were mostly 1.6 to 3 times too large."}, "notes": ["The gradients are for atoms at rest. Vzz is the tensor's principal value of largest size. A coupling is the size of eQVzz/h, for the isotope's tabulated quadrupole moment Q (Stone, IAEA, INDC(NDS)-0833, 2021). A site's number counts its element's sites in the structure's order.", "Spin–orbit coupling is left out, which can move the gradients at and beside Tl and Pu. In our tests it moved some heavy elements' by next to nothing, and Bi's in Bi₂Se₃ by over half.", "We haven't compared a gradient at Tl1 and Tl2 with measurement, so the known error doesn't cover it.", "The gradients are those of the magnetic state, whose order, uneven filling of the orbitals or slight distortion can give a site a gradient or an asymmetry that the structure's symmetry forbids. Where it makes a site's atoms differ, the largest is given. An NQR line leaves out the hyperfine field of that order, which would split it.", "The remaining notes are on the crystal's structure and ground state.", "A partly filled 5f shell has several states in r²SCAN, and a calculation can end in one that is up to 0.1 eV per atom above the lowest, with another gap and another ranking of the magnetic orders.", "r²SCAN puts the filled 5f levels of plutonium too high and the empty ones too low, so the real gap may be much wider than r²SCAN's.", "With spin–orbit coupling a gap in r²SCAN+rVV10 is usually too narrow, so it needn't be nearer the real one than the gap without.", "r²SCAN+rVV10 can choose the wrong magnetic order, or give one to a crystal that really has none."], "caution": "Some of these results are doubtful; see the notes after them.", "values": {"sites": {"Tl1": {"Vzz_1e21_V_per_m2": -7.24, "asymmetry": 0.04}, "Tl2": {"Vzz_1e21_V_per_m2": -5.4, "asymmetry": 0.15}, "Sc": {"Vzz_1e21_V_per_m2": 0.56, "asymmetry": 0.85, "Vzz_axis": "at 84° to its shortest bond (to Se)", "isotope": "45Sc", "quadrupole_coupling_size_MHz": 2.96, "highest_NQR_line_MHz": 0.585}, "Pu": {"Vzz_1e21_V_per_m2": null}, "Se1": {"Vzz_1e21_V_per_m2": -5.02, "asymmetry": 0.36}, "Se2": {"Vzz_1e21_V_per_m2": 4.86, "asymmetry": 0.59}}}, "structure": {"cell": {"a": 7.142, "b": 4.074, "c": 7.969, "beta": 106.84}, "sites": [["Tl", "1a", 0, 0, 0], ["Tl", "1e", 0.5, 0.5, 0], ["Sc", "1f", 0, 0.5, 0.5], ["Pu", "1g", 0.5, 0, 0.5], ["Se", "2m", 0.2172, 0, 0.6984], ["Se", "2n", 0.2479, 0.5, 0.2946]], "relaxed_in": "r²SCAN+rVV10", "starting_structure": "a calculated one from the Alexandria database"}, "ground_state": {"method": "r²SCAN+rVV10", "program": "dft", "energy_above_hull_meV_per_atom": 13, "magnetic_order": "antiferromagnetic"}, "notes_on_the_results": {"notes": ["In 10²¹ V/m², Vzz comes out as +12.8 (asymmetry 0.04) at Pu. That isn't given as a value, since the f shell may be partly filled, and this calculation can't be relied on for which of its orbitals are filled.", "Where the asymmetry is near 1, Vzz's sign and axis say little.", "The remaining notes are on the crystal's structure and ground state.", "The ground state's moments on plutonium are the spins alone, without the orbital moments that spin–orbit coupling brings. The real moments on plutonium, and their order, may be quite different, or they may vanish."]}, "run_times": {"this_property": ["r²SCAN+rVV10 single point with electric field gradients (16 atoms, 100 k-points, spin-polarised): 2.3 min on 16 vCPUs (Intel Xeon)."]}}